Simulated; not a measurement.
{"formula": "Cs2PtF6", "space_group": "P-3m1", "property": "point defect", "of": {"defect": "Pt vacancy"}, "method": {"name": "r²SCAN supercell at one k-point, searched from several starting structures in PBEsol, corrected for its size, and set against HSE06's band edges", "program": "VASP 6.6.1, with our DFT code for the band edges and the permittivity, and pydefect 0.10.1 for the correction"}, "notes": ["Charges from +2 to −4 were calculated, in a supercell of 54 atoms whose images lie 10.0 Å apart. There, at one mean-value k-point, away from Γ, VASP relaxed 30 defect structures with PBEsol, and then, with r²SCAN, the best at each charge that the defect held. A relaxation stops, often at its first step in the second functional, once it is predicted to gain under 4 meV more in the first or 8 meV in the second, and that gain is counted. One that runs out of steps may have up to 50 meV left. The size correction (after Kumagai and Oba) uses a static permittivity of 5.5 to 6.1 by axis.", "The band edges are HSE06's, by our DFT code, 5.0 eV apart. Aligned by the mean electrostatic potential, HSE06's valence-band top lies 1.17 eV below r²SCAN's, and its conduction-band bottom 0.60 eV above r²SCAN's, whose gap is 3.19 eV with the supercell's settings. These values leave out spin–orbit coupling, which narrows the ground state's gap by 0.24 eV. Unless it is said below, a deep level stays put while those edges move, so its depth changes by that edge's shift.", "Only the nearest neighbours are listed, so longer bonds may be left out.", "The remaining notes are on the crystal's structure and ground state.", "In our tests on compounds of Rh, Ir, Pd, Pt or Au with oxygen or a halogen, the gap in r²SCAN was typically 30 to 50% narrower than HSE06's, which may itself be too wide.", "With spin–orbit coupling a gap in r²SCAN is usually too narrow, so it needn't be nearer the real one than the gap without."], "caution": "Some of these results are doubtful; see the notes after them.", "values": {"stable_charges": null, "transition_levels": null, "formation_energy_with_fermi_level_at_valence_band_top_eV": null, "formation_energy_with_fermi_level_in_mid_gap_eV": null}, "structure": {"cell": {"a": 6.231, "c": 5.009}, "sites": [["Cs", "2d", "1/3", "2/3", 0.2944], ["Pt", "1a", 0, 0, 0], ["F", "6i", 0.1512, 0.8488, 0.7865]], "relaxed_in": "r²SCAN", "starting_structure": "a calculated one from the Materials Project"}, "ground_state": {"method": "r²SCAN", "program": "our DFT code", "energy_above_hull_meV_per_atom": 0, "magnetic_order": "none"}, "notes_on_the_results": {"notes": ["The defect's levels aren't settled, since at a charge of +2, 0, −1 and −2 a run didn't finish or didn't settle.", "The study goes on without counting those runs of the defect, so none of the numbers below is settled. That leaves no calculated state at a charge of +2 and −1, though one there may be stable. It may lie far lower, so any formation energy below may be far too high, and any charge beyond those that were calculated is a guess. As the Fermi level rises through the gap, the defect's charge goes from 0 to −1, then −2, then −3, then −4. (0/−1) isn't settled: at a charge of −1, a state that holds its hole may be missing. The charge of 0 may not be stable at all, since the state at a charge of −1 may lie lower. (−1/−2) isn't settled: at a charge of −1, a state that holds its hole may be missing. (−2/−3) lies 2.87 eV above the valence-band top and 2.09 eV below the conduction-band bottom. (−3/−4) lies 3.59 eV above the valence-band top and 1.36 eV below the conduction-band bottom. At a charge of 0 the hole has a wide orbital made of the band's own states, so that hole's energy is counted from the valence-band top, and moves with it from r²SCAN to HSE06.", "At a charge of −4, its 6 nearest F (at first 1.95 Å away) move about 0.6 Å outwards. At a charge of −3, with one unpaired electron and 99% of the atoms' spin on two F, its 6 nearest F (at first 1.95 Å away) move by 0.1 to 0.7 Å outwards. At a charge of −2, one F atom nearby moves 1.5 Å, into the empty site, and then has 2 F at 1.71 to 1.74 Å, while 2 other F atoms move 0.9 Å away from the site. At a charge of 0, its 6 nearest F (at first 1.95 Å away) move by up to 0.7 Å outwards and 0.7 Å inwards, and two F have formed a bond of 1.43 Å.", "Formation energy, not settled: 3.30 eV with the Fermi level in mid-gap (7.84 eV at the valence-band top and −5.10 eV at the conduction-band bottom), under the conditions of growth that favour the defect most, with a chemical potential, counted from the element at 0 K, of −5.79 eV for Pt, in equilibrium with F₂ gas at 1000 K and 1 bar and solid Cs₃PtF₇ (structure by analogy). Under the conditions that favour it least, it costs 5.79 eV more. Where the energy is below zero, the defect would form until it had moved the Fermi level.", "At a charge of −3 the defect can capture a hole from the valence-band top, which frees 2.87 eV. Its luminescence isn't settled, since the run at a charge of −2 with the atoms held didn't finish.", "At a charge of +2, 0 and −2 at least one starting structure didn't settle, or rearranged the whole cell, and is left out. At a charge of −2 or above, the vacancy's holes can bond the anions around it in many ways. So further starting structures brought those anions together, or moved one towards the empty site. The most promising new structures, if any, were also relaxed in r²SCAN, and count where it finds them clearly lower. A still lower one isn't ruled out. This method has missed carriers that trap themselves on low-spin Co in its oxides, so it may miss one on Pt here, and a level near a band edge may in truth be deeper.", "These further numbers aren't settled. By r²SCAN's own states, at 0, −2, −3 and −4, (0/−2) lies 0.21 eV above the valence-band top. A carrier in a wide orbital is counted from its band edge there, and moves with it from r²SCAN to HSE06. The energy of so spread a hole depends on the cell. At its one k-point, the perfect crystal's highest filled level lies 0.08 eV below the valence-band top. With a calculated band mass of 7.2 free-electron masses, a hydrogen-like model would bind the hole at a charge of −1 by roughly 12 eV, though it doesn't hold for so tight an orbit."], "on_the_method": {"known_error": "This sort of defect wasn't checked systematically, but donors' levels deeper than 0.1 eV were 0.4 eV from measured ones on average, and anion vacancies' 0.6 eV; formation energies were 0.5 eV off for Schottky and Frenkel pairs, nearly all in halides, and a like calculation of neutral oxygen vacancies was 0.8 eV off."}}, "run_times": {"this_property": ["Our DFT code, r²SCAN single point (9 atoms, 80 k-points): 6 s on 4 vCPUs (Intel Xeon).", "Our DFT code, HSE06 single point with band energies (9 atoms, 36 k-points, bands at 2 k-points): 12 s on 16 vCPUs (Intel Xeon).", "Our DFT code, r²SCAN single point with band energies (9 atoms, 150 k-points, bands at 4 k-points): 12 s on 4 vCPUs (Intel Xeon).", "Our DFT code, r²SCAN DFPT Γ-point phonons, permittivity and Born charges with their ground state (9 atoms, 80 k-points, further k-points of its own for the field's response): 16 s on 16 vCPUs (AMD EPYC).", "pydefect, finite-size charge corrections, 24 runs: 1 to 3 s each on 4 vCPUs, summing to 56 s.", "Its runs, timed or not, include those on the perfect crystal, and any on an element, but not those behind its hull of competing phases."]}}